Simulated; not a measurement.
{"formula": "Ni3Pd4", "space_group": "C2/m", "property": "electric field gradients and quadrupole couplings", "method": {"name": "r²SCAN", "program": "our DFT code", "known_error": "In our tests on 74 crystals, none a known magnet or with a U, 83 quadrupole couplings lay typically 10% from the measured ones, but small ones can be far off, and in four salts with nearly degenerate d orbitals Fe's Mössbauer splittings were mostly 1.6 to 3 times too large."}, "notes": ["The gradients are for atoms at rest. Vzz is the tensor's principal value of largest size. A coupling is the size of eQVzz/h, for the isotope's tabulated quadrupole moment Q (Stone, IAEA, INDC(NDS)-0833, 2021). A site's number counts its element's sites in the structure's order.", "The gradients are those of the magnetic state, whose order, uneven filling of the orbitals or slight distortion can give a site a gradient or an asymmetry that the structure's symmetry forbids. Where it makes a site's atoms differ, the largest is given. An NQR line leaves out the hyperfine field of that order, which would split it.", "The remaining notes are on the crystal's structure and ground state.", "r²SCAN can give a metal moments that are too large, or that the real one lacks, and can choose the wrong order."], "caution": "Some of these results are doubtful; see the notes after them.", "structure": {"cell": {"a": 8.464, "b": 3.728, "c": 5.945, "beta": 96.79}, "sites": [["Ni", "2a", 0, 0, 0], ["Ni", "4i", 0.1398, 0, 0.429], ["Pd", "4i", 0.2907, 0, 0.8502], ["Pd", "4i", 0.4245, 0, 0.2937]], "relaxed_in": "r²SCAN", "starting_structure": "a calculated one from the Alexandria database"}, "values": {"sites": {"Ni1": {"Vzz_1e21_V_per_m2": 2.65, "asymmetry": 0.64, "Vzz_axis": "at 45° to its shortest bond (to Pd)", "isotope": "61Ni", "quadrupole_coupling_size_MHz": 10.4, "highest_NQR_line_MHz": 5.53}, "Ni2": {"Vzz_1e21_V_per_m2": -2.99, "asymmetry": 0.54, "Vzz_axis": "at 77° to its shortest bond (to Pd)", "isotope": "61Ni", "quadrupole_coupling_size_MHz": 11.7, "highest_NQR_line_MHz": 6.14}, "Pd1": {"Vzz_1e21_V_per_m2": -1.16, "asymmetry": 0.14, "isotope": "105Pd", "quadrupole_coupling_size_MHz": 18.6, "highest_NQR_line_MHz": 5.55}, "Pd2": {"Vzz_1e21_V_per_m2": -1.97, "asymmetry": 0.09, "isotope": "105Pd", "quadrupole_coupling_size_MHz": 31.4, "highest_NQR_line_MHz": 9.42}}}, "ground_state": {"method": "r²SCAN", "program": "our DFT code", "energy_above_hull_meV_per_atom": 50, "magnetic_order": "ferromagnetic"}, "notes_on_the_results": {"notes": ["By Löwdin's projections, Ni1's d orbitals hold 8.69 electrons, and dxy + dx²−y² − (dxz + dyz)/2 − dz² is +0.08, with z along the axis of Vzz; Ni2's d orbitals hold 8.71 electrons, and dxy + dx²−y² − (dxz + dyz)/2 − dz² is −0.11, with z along the axis of Vzz. These counts move charge from anions to cations, so they compare only between sites with like neighbours, and to about 0.03 electron. A positive imbalance makes Vzz more positive, but uneven p orbitals, which aren't counted, often outweigh it.", "The gradient at Pd1 and Pd2 is what is left of large parts that cancel. In our repeats of gradients over 0.3 × 10²¹ V/m² that passed our other checks, our DFT code's and VASP's sizes differed by over a quarter at 3 of 36 sites of Pd and 12 of 55 of Pt.", "The gradient at Ni1 and Ni2 is less sure than the known error says. In our repeats of gradients over 0.3 × 10²¹ V/m² that passed our other checks, our DFT code's and VASP's sizes differed by over a quarter at 17 of 48 sites of Ni and 12 of 44 of Ir, against 4% of all others.", "At Pd1 and Pd2, a coarser mesh of k-points may change the gradient by up to a quarter, or by 0.04 × 10²¹ V/m² where it is small."]}, "run_times": {"this_property": ["Our DFT code, r²SCAN single point with electric field gradients, with its SCF unconverged, 4 runs (7 atoms, spin-polarised): from 3.1 min (2,160 k-points) to 20 min (4,608 k-points) on 16 vCPUs (AMD EPYC), summing to 41 min.", "Our DFT code, r²SCAN single point with electric field gradients, 2 runs (7 atoms, spin-polarised): 2.2 min (2,160 k-points) and 17 min (4,608 k-points) on 32 vCPUs.", "Our DFT code, r²SCAN single point (7 atoms, 960 k-points, spin-polarised): 5.3 min on 16 vCPUs (AMD EPYC).", "Together these used 23 vCPU-hours."]}}